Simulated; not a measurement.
{"formula": "Fe3Sb2O4Br4", "space_group": "Cmce", "property": "Bader charges", "method": {"name": "r²SCAN+U+rVV10 (U = 2.5 eV on Fe), with Bader's analysis of the density", "program": "our DFT code", "known_error": "In our tests on over 100 crystals, our DFT code's and VASP's mean charges of an element differed by 0.01 e in the median, and by about 0.3 e at most, in perchlorates, where our DFT code's match a calculation with all the electrons."}, "notes": ["A Bader charge is not an oxidation state: in a salt it's usually smaller, and in an alloy it also counts how the atoms share the space.", "Our own script averages the atoms' charges, and gives any maximum of the density on a bond between two like atoms of a non-metal or metalloid to those atoms.", "The values leave out spin–orbit coupling.", "The remaining notes are on the crystal's structure and ground state.", "In our tests on oxides, the gap in r²SCAN with a U missed measured ones by 0.5 eV on average, and was about as often too wide as too narrow.", "r²SCAN+U+rVV10 can choose the wrong magnetic order, or give one to a crystal that really has none."], "values": {"mean_charges_e": {"Fe": 1.36, "Sb": 1.93, "O": -1.32, "Br": -0.67}, "mean_basin_volumes_Å3": {"Fe": 12.0, "Sb": 22.4, "O": 14.4, "Br": 35.9}}, "structure": {"cell": {"a": 6.302, "b": 12.322, "c": 14.526}, "sites": [["Fe", "4a", 0, 0, 0], ["Fe", "8e", 0.25, 0.012, 0.25], ["Sb", "8f", 0, 0.1144, 0.4458], ["O", "8d", 0.3052, 0, 0], ["O", "8f", 0, 0.0417, 0.3262], ["Br", "8f", 0, 0.1255, 0.8395], ["Br", "8f", 0, 0.1669, 0.122]], "relaxed_in": "r²SCAN+U+rVV10 (U = 2.5 eV on Fe)", "starting_structure": "a measured one from the Crystallography Open Database"}, "ground_state": {"method": "r²SCAN+U+rVV10", "program": "our DFT code", "energy_above_hull_meV_per_atom": 0, "magnetic_order": "antiferromagnetic"}, "run_times": {"this_property": ["Our DFT code, r²SCAN+U+rVV10 single point with Bader charges (26 atoms, 80 k-points, spin-polarised): 2.5 min on 16 vCPUs (AMD EPYC)."]}}